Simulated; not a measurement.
{"step": "TaF5* → TaF4* + F*", "face": "TaSi₂(10-12)", "about": "Part of a network of reactions for the thermal atomic layer deposition of TaSi2 on itself. The slab was cut from the crystal at rev-vdW-DF2's lattice (a = 4.800, c = 6.586 Å), and is 7.6 Å thick, with its lowest 52% of atoms held and Si outermost. In rev-vdW-DF2 it had the lowest surface energy of 24 endings of 6 low-index faces that aren't polar, each in its smallest cell, at chemical potentials midway between those of the film's equilibria with its two neighbouring solids. In rev-vdW-DF2's tests of this slab with Cl, CO and an adatom, a finer k-mesh than the energies' moved an energy of adsorption by up to 0.009 eV (0.6%), a wider cell (where the site was the same) by 0.01 eV (0.7%), and more held layers by 0.06 eV (3.8%), where the percentages are of those energies' mean size.", "method": "Plane-wave PAW DFT in our DFT code. rev-vdW-DF2 made the structures and vibrations, from starts that learned potentials proposed, and r²SCAN+rVV10, optB88-vdW and RPBE are single points on those structures. optB88-vdW is close kin to rev-vdW-DF2, so their agreement shows little, and RPBE has no dispersion, so it binds large fragments too weakly. A star marks what is adsorbed. Each fragment is alone in its cell on a clean face, where a film that grows is crowded and rough. Energies are electronic, with no zero-point energy unless they say so. The slab is Ta27Si60, with its lowest 45 atoms held, in a cell of 1.53 nm² by 25 Å, with a dipole correction. Its k-mesh is 2×2 shifted for structures and 3×3 shifted for energies, which are extrapolated from a Gaussian smearing of 0.2 eV. Each energy had a search for lower electronic states. rev-vdW-DF2's also tested for a magnet, and the other methods have spin only where it found one. Wavenumbers are with the slab held still, so by the reduced mass the stretch of a bond to one of its atoms is too low, by up to about half where that atom is much the lighter. Reactants and products are each at their lowest found, and apart, from runs that aren't among those timed here. For a metal complex that any cycle doses, a whole silane, H2, O2, O3 and N2O, that is only among the forms in which it lands from the gas. Free molecules and solids were relaxed in rev-vdW-DF2 too, in cells and meshes of their own, and each method has one cutoff for them and the slab. Atoms count as bonded within 1.22 times the sum of their covalent radii plus 0.1 Å, and hollows of different stacking aren't told apart.", "search": "The learned potential PET-MAD began 18 scans and 40 guesses with the bonds half made, and refined the lowest, which it also tried at 24 other places. Another learned potential climbed from 32 copies of the lowest tops. DFT tried 4 of the lowest paths, and a lower one may exist. Moves between sites and conformers are taken to be faster than the step. One calculator jumped between all these structures, which is the likely cause of any warning on its trajectory's energy.", "known_errors": ["Against 15 barriers of small molecules on Ru, Rh, Ir and NiAl, derived from measurements (three are those of functionals that match molecular beams, one of them RPBE), the mean absolute error was 0.41 eV (46% of the mean size) in rev-vdW-DF2, 0.50 (55%) in r²SCAN+rVV10, 0.35 (39%) in optB88-vdW and 0.16 (18%) in RPBE. On average rev-vdW-DF2 put the 7 from the gas 0.56 eV (77%) too low, the 5 splittings on the surface 0.29 eV (31%) too low and the 3 recombinations 0.28 eV (22%) too high. In rev-vdW-DF2, 29 differences between them of over 0.2 eV (0.87 on average) were 58% off, and 86% had the right sign. So rev-vdW-DF2 missed our pass mark (0.2 eV and 25%, with differences under 50% off and 85% right in sign). RPBE met it. Trends between faces are barely tested. No measured case had a halogen, a precursor or a large ligand, or was on Mo or a silicide.", "In all 26 whole reactions that were checked against tabulated enthalpies (of metal halides, carbonyls and RuO₄), all four methods put the way from the gaseous precursor to the film too far uphill, by a mean 1.6 to 1.9 eV a molecule (47% to 57% of the mean size). Their spread doesn't show this error, and how it's shared among the steps is unknown.", "A random 162 steps were searched again on PET-MAD alone, about three times as hard and from another seed. In rev-vdW-DF2 its top was over 0.1 eV lower (about 14% of a typical barrier) in 24, and that much higher in 11. Only 10 of the lower ones were converged saddles that lead to the products, and those were at most 0.5 eV lower.", "As a test of the program alone, VASP made r²SCAN+rVV10 single points on the same structures for 1099 steps of smaller fragments without spin. Its barriers differed from our DFT code's by a mean 0.004 eV (0.6% of their mean size), and by at most 0.03."], "outcome": "The top is a saddle that was converged on DFT's forces, with a negative curvature along its mode. DFT relaxations from its two sides gave the structures before and after it. Those could stop at 0.05 eV/Å, so either may be a shelf and no true minimum.", "top_above_the_reactants_eV": {"rev-vdW-DF2": 0.41, "r²SCAN+rVV10": 0.42, "optB88-vdW": 0.45, "RPBE": 0.64, "range": "0.23 eV, 48% of their mean size (0.04 eV without RPBE)"}, "top_above_the_free_molecule_eV": {"rev-vdW-DF2": -0.31, "r²SCAN+rVV10": -0.5, "optB88-vdW": -0.41, "RPBE": 0.7, "range": "1.20 eV, 250% of their mean size (0.19 eV without RPBE)", "signs": "differ, but only by RPBE's"}, "reaction_energy_eV": {"rev-vdW-DF2": -0.39, "r²SCAN+rVV10": -0.37, "optB88-vdW": -0.33, "RPBE": -0.35, "range": "0.06 eV, 17% of their mean size (0.06 eV without RPBE)", "signs": "agree"}, "rates": {"about": "By transition-state theory, at kT/h over the highest in free energy of the top and the two sides, with no tunnelling, diffusion or count of equivalent paths. Where two fragments meet, a constant is per site, and is to be multiplied by both coverages. The adsorbate's atoms vibrate harmonically on a rigid slab, with imaginary modes and those under 50 cm⁻¹ raised to that, which understates the entropy of what is loosely bound.", "°C": [200, 300, 400], "forward": {"rev-vdW-DF2_zero_point_change_to_the_top_eV": 0.0, "rev-vdW-DF2_prefactor_over_the_top_at_300_°C_per_s": "6.9e+11", "log10_rate_constant_per_s": {"rev-vdW-DF2": [7.5, 8.3, 8.8], "r²SCAN+rVV10": [7.4, 8.2, 8.7], "optB88-vdW": [7.1, 7.9, 8.5], "RPBE": [5.0, 6.2, 7.1], "range": [2.5, 2.1, 1.7], "range_without_RPBE": [0.4, 0.4, 0.3]}}, "backward": {"rev-vdW-DF2_zero_point_change_to_the_top_eV": -0.01, "rev-vdW-DF2_prefactor_over_the_top_at_300_°C_per_s": "2.6e+12", "log10_rate_constant_per_s": {"rev-vdW-DF2": [4.0, 5.5, 6.5], "r²SCAN+rVV10": [4.0, 5.5, 6.5], "optB88-vdW": [4.2, 5.7, 6.7], "RPBE": [1.9, 3.8, 5.1], "range": [2.3, 1.9, 1.6], "range_without_RPBE": [0.2, 0.2, 0.2]}}, "from_the_gas": {"about": "Of an ideal gas that is trapped at every collision, and then either leaves or takes this step, on 15 sites a nm².", "collisions_per_site_and_s_at_10_Pa": [4900.0, 4400.0, 4100.0], "log10_chance_per_collision": {"rev-vdW-DF2": [-1.6, -2.0, -2.2], "r²SCAN+rVV10": [-0.1, -0.5, -0.9], "optB88-vdW": [-0.7, -1.2, -1.6], "RPBE": [-12.4, -10.9, -9.8], "range": [12.3, 10.4, 8.9], "range_without_RPBE": [1.5, 1.5, 1.3]}}}, "in_rev-vdW-DF2": {"apart": {"TaF5*": "Ta to 1 Si; F to 1 Ta", "TaF4*": "Ta to 1 Si and 1 Ta; F to 1 Si", "F*": "F to 1 Si"}, "along_the_path": {"before": {"eV_against_the_top_on_the_structures_mesh": -0.06, "parting_Ta1–F6_Å": 2.26, "bonded": "Ta to 2 Si and 1 Ta; F to 1 Ta; F to 1 Si"}, "top": {"eV_against_the_top_on_the_structures_mesh": 0.0, "parting_Ta1–F6_Å": 2.72, "bonded": "Ta to 2 Si and 2 Ta; F to 1 Ta; F to 1 Si"}, "after": {"eV_against_the_top_on_the_structures_mesh": -0.05, "parting_Ta1–F6_Å": 3.33, "bonded": "Ta to 2 Si and 2 Ta; F to 1 Ta; F to 1 Si"}}, "at_the_top": {"bonds_to_the_slab_Å": {"Ta1–Ta(s)": [2.94, 3.65], "Ta1–Si(s)": [3.09, 3.18], "F2–Ta(s)": [2.21], "F6–Si(s)": [1.67]}, "own_bonds_Å": {"Ta1–F2": 2.08, "Ta1–F3": 1.87, "Ta1–F4": 1.88, "Ta1–F5": 1.86}, "bader_charge_e": -1.17, "bader_charges_e": {"Ta1": 2.35, "F2": -0.77, "F3": -0.62, "F4": -0.64, "F5": -0.62, "F6": -0.87}, "work_function_eV": {"clean": 4.94, "with_it": 5.31}, "d_band_centre_of_the_bonded_atoms_when_clean_eV": 0.62, "largest_move_of_a_slab_atom_Å": 0.24, "wavenumbers_cm-1": "66i 45 54 79 84 106 121 148 187 211 234 270 325 382 547 619 642 670", "structure_Å": "Ta1 0.00 0.00 1.93; F2 -0.92 1.65 1.05; F3 -1.72 -0.10 2.65; F4 1.14 1.34 2.58; F5 0.87 -1.23 3.02; F6 -1.23 -2.42 1.73; Ta(s) -0.55 1.96 -1.10; Ta(s) 0.83 -0.89 -0.75; Si(s) 1.91 1.43 -0.04; Si(s) -1.43 -2.17 0.09"}}, "run_times": ["a search for a fragment's poses with the learned potential PET-MAD (93 atoms): 420 s on 16 vCPUs (AMD EPYC).", "a search for a step's saddles with the learned potential PET-MAD (93 atoms): 500 s on 16 vCPUs (AMD EPYC).", "rev-vdW-DF2 search for a saddle and its ends in our DFT code, with the learned potential PET-MAD choosing the steps, 2 runs (93 atoms): 365 to 1,050 s each on 16 vCPUs (AMD EPYC).", "rev-vdW-DF2 relaxation of a slab in our DFT code (87 atoms): 36 s on 16 vCPUs (AMD EPYC).", "rev-vdW-DF2 single point on a slab in our DFT code, with a search for lower electronic states, 3 runs (87 to 93 atoms): 24 to 328 s each on 16 vCPUs (AMD EPYC).", "r²SCAN+rVV10 single point on a slab in our DFT code, with a search for lower electronic states, 2 runs (87 to 93 atoms): 135 to 193 s each on 16 vCPUs (AMD EPYC).", "optB88-vdW single point on a slab in our DFT code, with a search for lower electronic states, 2 runs (87 to 93 atoms): 43 to 63 s each on 16 vCPUs (AMD EPYC).", "RPBE single point on a slab in our DFT code, with a search for lower electronic states, 2 runs (87 to 93 atoms): 48 to 61 s each on 16 vCPUs (AMD EPYC).", "searches for saddles and their ends with a learned potential, and not DFT (93 atoms): 17 s on one shared H100.", "rev-vdW-DF2 force constants of an adsorbate by finite differences in our DFT code (93 atoms): 532 s on 16 vCPUs (AMD EPYC)."]}